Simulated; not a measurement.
{"formula": "NiF2", "space_group": "P4_2/mnm", "property": "orbital make-up of the electronic states", "method": {"name": "r²SCAN+U (U = 2.4 eV on Ni), with Löwdin's projections of the states", "program": "our DFT code", "known_error": "In our tests on eleven compounds of Cr to Ni, VASP's U, which acts on other orbitals than our DFT code's, gave the d states 1 to 9 points more of the valence edge, in one made the lowest empty state another band's, and moved the d states' centre up by up to 0.4 eV and the anion's p down by up to 0.6 in the five where those were compared, while another choice of orbitals often changes a share by 10 to 60% of itself."}, "notes": ["Our DFT code projects the states on free atoms' orbitals, made orthogonal by Löwdin's method, and our own script averages over energy, so counts and shares are approximate.", "A shell's centre is the mean energy of the middle 80% of its filled states, over all its element's atoms, and its marks are the means around their 10% and 90% points. Its count includes its share of the bonds, so a formally empty shell has one too.", "What a shell has below the lowest energy that is counted, as in the 2s bands of N, O and F, is left out, so its count can be short.", "Energies are from the valence-band top, and states are counted down to −12 eV. A shell may have gaps between its marks, so its centre is a mean and needn't be a level. Weight in a distant band can pull a mark far out, and the centre too.", "The U lowers the filled states of the shell that it acts on and raises the empty ones, so these figures depend on its size.", "The shares of the highest filled and the lowest empty state are means over any states that are degenerate with them. Those within 0.3 eV can differ, since a flatter band nearby can outweigh that state.", "The rest of the states lies in shells that aren't named, such as most elements' outer s, or in no orbital, as between the atoms. Most metals' empty p shells aren't projected on, so their neighbours' counts and shares take in part of that weight.", "The remaining notes are on the crystal's structure and ground state.", "In our tests on five chlorides and bromides, the gap in r²SCAN with a U was up to 1.5 eV too narrow. We have tested no fluoride, whose gap may be several eV too narrow.", "r²SCAN+U can choose the wrong magnetic order, or give one to a crystal that really has none."], "values": {"filled_shells": {"Ni 3d": {"electrons_per_atom": 8.1, "centre_eV": -1.72, "lower_mark_eV": -4.9, "upper_mark_eV": -0.3}, "F 2p": {"electrons_per_atom": 5.7, "centre_eV": -3.36, "lower_mark_eV": -5.4, "upper_mark_eV": -1.0}}, "shares_within_0.3_eV_of_the_valence_band_top_percent": {"Ni 3d": 69, "F 2p": 30, "the rest": 1}, "shares_within_0.3_eV_of_the_conduction_band_bottom_percent": {"Ni 3d": 90, "F 2p": 6, "the rest": 4}, "shares_of_the_highest_filled_state_percent": {"Ni 3d": 56, "F 2p": 44}, "shares_of_the_lowest_empty_state_percent": {"Ni 3d": 87, "F 2p": 2, "the rest": 11}}, "structure": {"cell": {"a": 4.66, "c": 3.084}, "sites": [["Ni", "2a", 0, 0, 0], ["F", "4f", 0.3035, 0.3035, 0]], "relaxed_in": "r²SCAN+U (U = 2.4 eV on Ni)", "starting_structure": "a measured one from the Crystallography Open Database"}, "ground_state": {"method": "r²SCAN+U", "program": "our DFT code", "energy_above_hull_meV_per_atom": 0, "magnetic_order": "antiferromagnetic"}, "run_times": {"this_property": ["Our DFT code, r²SCAN+U single point with density of states (6 atoms, 288 k-points, 2,592-point k-mesh for the density of states, spin-polarised): 8 s on 16 vCPUs (AMD EPYC)."]}}